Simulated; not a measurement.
{"formula": "Ba2GeS4", "space_group": "Pnma", "property": "surface energy and band edges", "of": {"face": "(0 0 1)", "termination": "Ba, with 2 S at 0.29 Å beneath it as cut"}, "method": {"name": "r²SCAN+rVV10 on a slab, with HSE06 for the band edges that are marked so", "program": "dft", "known_error": "In our tests on ten faces, ionisation energies were on average 0.4 eV off in HSE06 and 0.8 in r²SCAN, and up to 1.1 and 1.7 too low (MgO), and seven faces' affinities 0.3 and 0.4 eV off on average, and up to 0.9 and 1.2; the surface energy is untested."}, "notes": ["The cut breaks 9.8 Ba–S (3.26 to 3.27 Å) bonds per nm², for the two new faces together.", "The slab is bare and stoichiometric. A learned potential (PET-OMat) chose its cut and starting positions, from which r²SCAN+rVV10 relaxed it, with its middle held. A reconstruction may have been missed.", "The remaining notes are on the crystal's structure and ground state.", "A real form can lie above another if it is made at high pressure or temperature. DFT can also misrank two forms, as r²SCAN puts rutile above anatase, and hcp Co above bcc.", "The gap in r²SCAN+rVV10 is typically 20 to 30% too narrow, by our tests."], "structure": {"cell": {"a": 8.963, "b": 6.831, "c": 12.279}, "sites": [["Ba", "4c", 0.0186, 0.25, 0.1704], ["Ba", "4c", 0.3738, 0.25, 0.9179], ["Ge", "4c", 0.2725, 0.25, 0.5754], ["S", "4c", 0.0161, 0.25, 0.9048], ["S", "4c", 0.1877, 0.25, 0.4062], ["S", "8d", 0.1743, 0.5131, 0.6471]], "relaxed_in": "r²SCAN+rVV10", "starting_structure": "a measured one from the Crystallography Open Database", "slab": {"atoms": 56, "thickness_A": 24.6, "surface_cell": {"a": 6.83, "b": 8.96, "gamma": 90.0}}}, "values": {"surface_energy_J_per_m2": 0.36, "ionisation_energy_eV": 4.81, "electron_affinity_eV": 2.08, "ionisation_energy_hse06_eV": 5.15, "electron_affinity_hse06_eV": 1.78, "gap_at_face_eV": 2.74, "tensile_surface_stress_averaged_over_directions_N_per_m": 0.2, "outer_atoms_move_out_from_slab_middle_A": {"Ba": -0.2}}, "ground_state": {"method": "r²SCAN+rVV10", "program": "dft", "energy_above_hull_meV_per_atom": 15, "magnetic_order": "none"}, "notes_on_the_results": {"notes": ["The remaining notes are on the crystal's structure and ground state.", "The crystal lies 15 meV per atom above another structure of this formula, one built by analogy with a form of Sr₂GeS₄, in space group P2_1/m."]}, "run_times": {"this_property": ["The learned potential PET-OMat, first guess at the structure, which DFT may not use (28 atoms): 8 s on 4 vCPUs (Intel Xeon).", "The learned potential PET-OMat, screening and relaxations of candidate slabs, 4 runs: from 2.2 min (at most 128 atoms, 1 face) to 11 min (at most 128 atoms, 12 faces) on 16 vCPUs, summing to 19 min.", "r²SCAN+rVV10 relaxation in a fixed cell, 6 runs (cell with vacuum): from 28 s (28 atoms, 6 k-points, 5 steps) to 91 s (84 atoms, 6 k-points, 7 steps) on 16 vCPUs (AMD EPYC), summing to 5.6 min.", "r²SCAN+rVV10 single point, 5 runs (28 atoms): from 27 s (18 k-points) to 52 s (9 k-points, cell with vacuum) on 4 vCPUs (AMD EPYC), summing to 2.8 min.", "r²SCAN+rVV10 single point, 7 runs (cell with vacuum): from 18 s (56 atoms, 2 k-points) to 56 s (84 atoms, 6 k-points) on 16 vCPUs (AMD EPYC), summing to 3.8 min.", "r²SCAN+rVV10 single point with band energies, 3 runs (cell with vacuum): from 1.8 min (84 atoms, 6 k-points, bands at 14 k-points) to 2.1 min (56 atoms, 9 k-points, bands at 16 k-points) on 16 vCPUs, summing to 5.9 min.", "r²SCAN+rVV10 single point with band energies, 2 runs (28 atoms, bands at 1 k-point): 22 s (12 k-points) and 31 s (18 k-points) on 4 vCPUs (AMD EPYC).", "HSE06 single point with band energies (28 atoms, 18 k-points, bands at 1 k-point): 38 s on 32 vCPUs (AMD EPYC).", "HSE06 single point, 2 runs (cell with vacuum): 9.3 min (28 atoms, 4 k-points) and 24 min (56 atoms, 2 k-points) on 16 vCPUs (AMD EPYC).", "HSE06 single point (56 atoms, 2 k-points, cell with vacuum): 17 min on 32 vCPUs (AMD EPYC).", "Together these used 28 vCPU-hours.", "These runs were for 3 cuts of its faces together."]}}